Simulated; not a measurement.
{"formula": "FrPdAtO6", "space_group": "P312", "property": "relaxed structure and formation energy", "method": {"name": "r²SCAN", "program": "our DFT code", "known_error": "On oxides and halides in our tests, it missed measured formation enthalpies by 0.07 eV per atom and volumes by 1% on average."}, "notes": ["A learned potential took the relaxation's first steps, and DFT finished it. No distortion of lower symmetry was looked for, except any that an order of spins or orbitals brings, so the crystal may be unstable against one.", "The values with spin–orbit coupling rest on a further run, with no atom moved. All the others leave it out. In our tests on six compounds, our DFT code and VASP differed by 0.01 eV per atom on average in the coupling's effect on the formation energy.", "The hull is built from a list of measured and predicted phases of these elements, in the same method. Most of those were relaxed by a learned potential and then loosely by DFT, which in a few left the potential's cell as it was.", "Our list of phases has no other structure of this formula, so none was compared.", "Nearly all the compounds of At and Fr from which the hull is built are copies of like elements' compounds, so a missing competing phase is likelier than usual.", "Spin–orbit coupling, left out unless a result names it, is strong in At. In our r²SCAN tests it raised four astatides' formation energies by 0.2 eV per At atom, lowered KAtF₄'s by as much, and narrowed the astatides' gaps by up to 0.9 eV.", "Astatine and francium have no stable isotopes, so this crystal is radioactive.", "In our tests on compounds of Rh, Ir, Pd, Pt or Au with oxygen or a halogen, the gap in r²SCAN was typically 30 to 50% narrower than HSE06's, which may itself be too wide."], "values": {"formation_energy_eV_per_atom": -0.574, "energy_above_hull_meV_per_atom": 94, "band_gap_eV": 1.58, "gap_is_direct": false, "least_direct_gap_eV": 1.63, "density_g_per_cm3": 6.18, "volume_Å3_per_atom": 18.98, "magnetic_order": "none", "formation_energy_with_spin_orbit_eV_per_atom": -0.501, "band_gap_with_spin_orbit_eV": 1.58, "least_direct_gap_with_spin_orbit_eV": 1.58, "dimensions_of_bonding": 3, "is_polar": false, "nearest_neighbours_Å": {"Pd–O": 1.99, "At–O": 2.03, "Fr–O": 3.1}, "neighbours": {"Fr": "6 O at 3.10 Å [6 more O at 4.11 Å]", "Pd": "6 O at 1.99 Å [PdO₆ octahedron, angles 82 to 95°]", "At": "6 O at 2.03 Å", "O": "1 Pd at 1.99 Å, 1 At at 2.03 Å (Pd–O–At 99°) and 1 Fr at 3.10 Å"}, "lowest_mixture_of_other_formulas": [{"formula": "FrPd4O8", "space_group": "R-3m", "share_of_atoms": 0.361, "formation_energy_eV_per_atom": -0.654, "structure_is_by_analogy": true}, {"formula": "FrAtO3", "space_group": "R3m", "share_of_atoms": 0.278, "formation_energy_eV_per_atom": -0.919, "structure_is_by_analogy": true}, {"formula": "Fr2At4O11", "space_group": "P2_1/c", "share_of_atoms": 0.236, "formation_energy_eV_per_atom": -0.733, "structure_is_by_analogy": true}, {"formula": "O2", "space_group": "C2/m", "share_of_atoms": 0.125, "formation_energy_eV_per_atom": -0.028, "structure_is_from": "the Materials Project"}], "energy_above_that_mixture_meV_per_atom": 94}, "structure": {"cell": {"a": 5.296, "c": 7.032}, "sites": [["Fr", "1a", 0, 0, 0], ["Pd", "1d", "1/3", "2/3", 0.5], ["At", "1f", "2/3", "1/3", 0.5], ["O", "6l", 0.0048, 0.3731, 0.6584]], "relaxed_in": "r²SCAN", "before_relaxation": {"source": "a guess, made by putting other elements into another crystal's structure, with its cell estimated from like compounds, by learned potentials and a fit to DFT's volumes", "space_group": "P312", "cell": {"a": 5.41, "c": 6.918}, "sites": [["Fr", "1a", 0, 0, 0], ["Pd", "1d", "1/3", "2/3", 0.5], ["At", "1f", "2/3", "1/3", 0.5], ["O", "6l", 0.0095, 0.3804, 0.6647]]}}, "notes_on_the_results": {"notes": ["Through its 6 O, Pd shares edges with 3 At. Through its 6 O, At shares edges with 3 Pd. That count leaves out Fr.", "The formation energy is relative to bcc Fr (a calculated form, as the solid has never been made), fcc Pd (ferromagnetic in r²SCAN, unlike the real metal; the moments lower that metal by about 10 meV per Pd atom), solid At₂ (a calculated form, as the solid has never been made) and O₂ molecules.", "The relaxed crystal is itself among the listed phases, one built by analogy with a form of CsPdIO₆.", "No moments survive from a start with parallel spins.", "The band gap is indirect, from M to Γ. The least direct gap lies at a point near k = (0.34, 0.33, 0.12). Here k is in the reciprocal axes of the conventional cell."]}, "run_times": {"relaxation_and_ground_state": ["The learned potential PET-MAD, first guess at the structure, which DFT may not use (9 atoms): 14 s on 4 vCPUs (AMD EPYC).", "Our DFT code, r²SCAN single point, 3 runs (9 atoms): from 5 s (48 k-points) to 18 s (81 k-points, spin-polarised) on 4 vCPUs (AMD EPYC), summing to 36 s.", "Our DFT code, r²SCAN relaxation (9 atoms, 81 k-points, 8 steps): 43 s on 4 vCPUs (AMD EPYC).", "Our DFT code, r²SCAN single point with band energies, 3 runs (9 atoms, 81 k-points): from 9 s (bands at 21 k-points) to 14 s (bands at 51 k-points) on 4 vCPUs (AMD EPYC), summing to 33 s.", "Our DFT code, r²SCAN+SOC single point with band energies (9 atoms, 48 k-points, bands at 11 k-points): 36 s on 4 vCPUs (AMD EPYC).", "Together these used 11 vCPU-minutes."]}}